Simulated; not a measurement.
{"formula": "Sc2ZrTiO", "space_group": "P4/mmm", "property": "magnetocrystalline anisotropy and orbital moments", "method": {"name": "r²SCAN with spin–orbit coupling, in the projected form, by second variation, summed by tetrahedra", "program": "dft", "known_error": "On 20 ferromagnetic metals in our tests, given their measured structures and orders, it had the measured easy direction for 16 and the anisotropy constant within a factor of two for 10, but another order can reverse its sign. r²SCAN has no unique form for spins that can tilt. On 60 random magnets with small cells, in the DFT code but with smearing, older PAW data and coarser k-meshes, the spin–orbit part in its multicollinear form, which we trust less, differed from the projected form's by a median of 21%, and had the other sign for 6. In the projected form, second variation came within 10% of self-consistent runs for 56 of the 58 of those that had both."}, "notes": ["These values belong to the calculated collinear order, which may well not be the real one, and another order would have others.", "The anisotropy is for 0 K, and includes the dipolar energy. We haven't tested the orbital moments against measurements.", "The remaining notes are on the crystal's structure and ground state.", "r²SCAN can give a metal moments that are too large, or that the real one lacks, and can choose the wrong order."], "values": {"anisotropy_constant_MJ_per_m3": -0.068, "anisotropy_energy_meV_per_magnetic_atom": -0.037, "easy_plane_at_right_angles_to": "c", "direction_is_clear_of_the_k_point_error": true, "orbital_moments_μB": {"spins along c": {"Zr": -0.012, "Ti": -0.02}, "spins along a": {"Zr": -0.008, "Ti": -0.015}}}, "structure": {"cell": {"a": 4.366, "c": 4.632}, "sites": [["Sc", "2e", 0, 0.5, 0.5], ["Zr", "1a", 0, 0, 0], ["Ti", "1c", 0.5, 0.5, 0], ["O", "1b", 0, 0, 0.5]], "relaxed_in": "r²SCAN", "starting_structure": "a calculated one from the Alexandria database"}, "ground_state": {"method": "r²SCAN", "program": "dft", "energy_above_hull_meV_per_atom": 73, "magnetic_order": "antiferromagnetic"}, "notes_on_the_results": {"notes": ["In the calculated order, spins are parallel out to 4.37 Å, and opposed in all of the Ti–Ti pairs at 4.63 Å and in none at 6.17 Å. The real crystal's pattern can be another.", "Spin–orbit coupling is added to the collinear state by second variation. In r²SCAN the spin moments within atomic spheres are Zr ±0.10, Ti ±1.08 μB.", "The spins lie in the plane at right angles to c. Along c they cost 0.0372 meV per magnetic atom more, so K = −0.068 MJ/m³, to within about 0.017 from the k-points and how they are summed.", "In meV per magnetic atom, the energy along a less that along c is made of −0.0362 from spin–orbit coupling in second variation with smearing, +0.0052 from removing the smearing and −0.0062 from the dipolar fields between the atoms (without a sample's shape). Half the change in each element's spin–orbit energy is Sc +0.0019, Zr −0.0486, Ti +0.0109, O −0.0003. That splits what two elements cause together equally between them, and would add up to the first part if second order were exact.", "Orbital moments are means over a site's atoms, projected on orthogonalised (Löwdin) atomic orbitals, in second variation, and positive where parallel to the atom's spin.", "The dipolar part is summed over the spin density of the run without spin–orbit coupling. It leaves out each atom's field on itself, taking an atom to be all the points that lie nearest to it. With touching spheres as the atoms, it would be −0.0055 meV per magnetic atom, in place of −0.0062.", "In its projected form, r²SCAN sees the spin density only along the direction that is being tested, so a tilt of the spins away from that direction has no exchange field.", "The finest k-mesh has 1,728 points. The directions' energies are summed on it by tetrahedra, which have no smearing but converge more slowly with the k-mesh. The density, the spin and orbital moments and the elements' shares have a Gaussian smearing of 0.1 eV. The PAW data and the cutoff, of 594 eV, are the defaults of the DFT code."]}, "run_times": {"this_property": ["r²SCAN single point (10 atoms, 216 k-points, spin-polarised): 27 s on 4 vCPUs (Intel Xeon).", "NumPy and SciPy, dipolar sum over the spin density: 6 s on 4 vCPUs (Intel Xeon).", "r²SCAN single point with force-theorem magnetic anisotropy, continued from the converged state (10 atoms, 216 k-points, 1,728-point k-mesh for the non-self-consistent bands, spin-polarised): 3.0 min on 4 vCPUs (Intel Xeon).", "Together these used 14 vCPU-minutes."]}}